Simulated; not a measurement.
{"material": "amorphous SiO₂/largely crystalline HfO₂ with an oxide layer of 75% Sn and 25% Ca", "family": "dipole layers between amorphous silica and largely crystalline hafnia", "design": {"dopant": "Ca", "codopant": "Sn", "share": 75}, "added_cations_1e14_per_cm2": {"Ca": 1.81, "Sn": 5.44}, "method": "Learned potentials made this structure. NEP89 quenched the two films, and PET-MAD relaxed them, and then, with every mass set to 25 u, melted the middle of the stack at 5000 K, held it at 3200 K for 4.5 ps, cooled it to 1400 K in 9 ps and then to 100 K, and relaxed it. r²SCAN at 500 eV (PAW, Γ point, dipole correction) then relaxed it for up to 12 steps, towards 0.12 eV/Å. Atoms tagged 0 stayed where the potentials put them, and those tagged 2 moved as one body. The undoped stacks' and crystalline oxides' values were calculated beforehand in the DFT code, with the same PAW files. A threshold shift is the vacuum step of a blank, which is the same stack with a layer of HfO₂, less this stack's.", "check_against_measurements": "This method missed its check: for six elements, differences between mean shifts were 0.32 V off, where 0.25 was allowed and predicting no change gives 0.44. That supports a large change's direction, and not its size. The other quantities are unchecked. No measured shift was compared for Ca. No measured shift was compared for Sn.", "limits": "There is no silicon channel, gate metal or fixed charge, and the layer was put at the interface by hand. The potentials have no explicit long-range electrostatics. PET-MAD's energies favour large dipoles more than r²SCAN's do, so it probably exaggerates differences between layers. The slab's free faces can set its gap. The melt's height is fixed by an assumed volume for each oxide, which the added thickness mostly repeats.", "note": "This is one small glass. Its step scatters from glass to glass by 0.6 to 1.2 V, depending on the layer, so only the mean of many is a prediction. A state's shares are as the DFT code divides it among the atoms, and another division would give other shares.", "zero_of_the_shifts": "The blank only adds HfO₂ to HfO₂, which should shift nothing, yet its vacuum step lies 0.26 ± 0.05 V from that of the stack with no layer, for an unknown cause. So the zero of these shifts is unsure by about that much, and those from the blank were mostly more negative than the measured ones. This layer's mean shift is negative from the blank and positive from the stack with no layer, so the calculation doesn't show which way it moves a threshold.", "threshold_shift_of_all_cells_V": {"mean": -0.205, "standard_error": 0.081, "cells": 120, "mean_from_the_stack_with_no_layer": 0.043}, "r2SCAN": {"vacuum_step_hafnia_less_silica_eV": -0.168, "slab_gap_eV": 2.496, "highest_filled_state_shares": {"O": 0.93, "Si": 0.0, "Hf": 0.07, "Sn": 0.0, "Ca": 0.0}, "lowest_empty_state_shares": {"O": 0.6, "Si": 0.03, "Hf": 0.02, "Sn": 0.33, "Ca": 0.01}, "threshold_shift_V": -0.934, "largest_force_left_eV_per_angstrom": 0.105, "dopants": {"Ca": {"effective_coordination_number": 4.89, "oxygen_bond_angstrom": 2.339, "share_of_its_oxygens_on_Si": 0.27, "share_of_its_oxygens_on_Hf": 0.64}, "Sn": {"effective_coordination_number": 4.69, "oxygen_bond_angstrom": 2.005, "share_of_its_oxygens_on_Si": 0.48, "share_of_its_oxygens_on_Hf": 0.48}}, "Si_O_Si_bridges": 40, "oxygens_on_one_Si": 15, "O_O_bonds": 0}, "structure_from_the_learned_potentials": {"cell_angstrom": [10.5, 10.5, 29.0], "elements": "O Si O Si O O Si Si O Si O Si O O O O Si O O O O Si Si O O O Si O O O O O Si O O O O Si O O O O Si O O Si Si Si O O O Si O O Si O O O O O O Si Si O O O O O Si Si Si Si O O O O O Hf O Hf O Hf O O O O Hf O O O Hf O O O Hf Hf O O O O O Hf O O O Hf O O O O O Hf Hf Hf Hf Hf Hf O O Hf O O O O Hf Hf O Hf O O Hf O Hf O O O O Hf Hf Hf O O O O O O O O O O Sn Sn Ca O O Sn O Ca O O Sn O Sn Sn O O", "tags": "1100011110000011101010000110011010101000100101000000110010011111111111001212111211112212122112111112212212221221121221222122121222221111221212111111111111111111111111", "positions_angstrom": [[3.226, 5.884, 15.073], [7.748, 3.066, 10.907], [5.775, 4.204, 5.461], [0.482, 7.724, 6.105], [7.397, 4.171, 7.471], [2.472, 3.704, 9.866], [5.504, 10.1, 10.66], [2.337, 7.408, 12.057], [6.81, 3.62, 12.112], [7.151, 4.893, 6.024], [1.87, 5.605, 8.34], [2.647, 4.184, 8.35], [4.549, 8.046, 6.362], [10.038, 4.964, 7.336], [6.951, 2.598, 9.575], [5.972, 5.939, 10.963], [5.992, 7.003, 9.795], [0.224, 9.252, 5.56], [7.454, 7.711, 9.708], [6.677, 8.81, 7.475], [5.785, 10.373, 12.149], [1.114, 0.074, 6.013], [10.056, 5.0, 5.705], [2.691, 8.866, 8.266], [0.391, 0.531, 7.381], [2.763, 6.007, 11.333], [2.884, 4.377, 11.268], [0.072, 7.45, 7.68], [1.223, 1.496, 5.232], [10.36, 6.025, 9.93], [9.488, 9.756, 11.497], [8.544, 4.627, 5.2], [3.376, 9.031, 9.721], [0.797, 4.043, 5.224], [2.105, 3.803, 12.501], [3.434, 2.932, 5.516], [6.756, 10.229, 9.654], [5.918, 7.465, 6.994], [4.088, 4.281, 7.615], [10.306, 6.548, 5.222], [3.422, 7.787, 13.212], [8.363, 1.619, 7.566], [0.286, 5.98, 8.361], [8.744, 6.819, 11.951], [2.669, 10.062, 6.066], [5.624, 4.723, 12.002], [9.507, 0.617, 8.188], [7.537, 9.067, 8.821], [5.611, 6.534, 8.286], [2.092, 7.518, 6.053], [8.942, 9.605, 8.293], [4.738, 3.371, 6.418], [8.576, 4.373, 10.438], [9.923, 1.122, 9.693], [7.131, 2.637, 7.956], [1.788, 3.089, 7.478], [10.012, 4.678, 12.475], [5.706, 2.26, 7.189], [6.842, 6.506, 6.056], [5.213, 5.241, 13.448], [4.932, 8.306, 10.121], [9.77, 0.838, 11.296], [6.986, 4.892, 16.648], [2.819, 2.938, 14.928], [4.426, 3.91, 11.328], [2.401, 8.531, 10.865], [3.04, 8.128, 16.038], [4.051, 10.492, 9.992], [3.844, 7.422, 14.733], [9.43, 5.554, 11.194], [1.808, 2.898, 5.84], [3.081, 8.616, 6.7], [9.351, 2.656, 20.054], [2.016, 8.993, 23.796], [0.117, 3.364, 17.937], [5.516, 8.991, 23.792], [5.886, 7.915, 19.965], [0.279, 6.31, 19.588], [8.99, 10.109, 20.173], [3.767, 2.594, 23.358], [1.981, 5.275, 20.125], [8.768, 2.386, 18.258], [0.614, 6.319, 17.539], [2.6, 2.77, 19.942], [3.769, 4.063, 21.967], [7.268, 4.062, 21.976], [1.561, 2.847, 16.683], [2.025, 6.55, 23.74], [1.751, 0.155, 20.068], [0.266, 4.066, 21.979], [7.265, 2.589, 23.362], [4.516, 0.615, 17.224], [5.403, 0.108, 20.175], [9.015, 6.549, 23.747], [3.738, 7.866, 19.859], [0.74, 2.022, 19.734], [1.57, 7.993, 19.641], [7.393, 6.062, 17.702], [7.263, 0.991, 18.431], [2.019, 3.742, 23.788], [7.27, 1.337, 21.776], [3.725, 0.979, 19.123], [3.774, 6.591, 21.781], [0.258, 1.34, 21.781], [9.353, 7.803, 19.113], [5.519, 5.18, 22.264], [0.264, 9.312, 21.982], [7.269, 6.59, 21.785], [5.559, 5.117, 20.083], [3.764, 9.311, 21.975], [9.014, 3.74, 23.796], [5.148, 9.215, 16.709], [6.128, 1.705, 16.802], [3.767, 7.842, 23.368], [3.759, 4.269, 19.254], [0.266, 7.845, 23.375], [9.016, 5.181, 22.271], [9.54, 7.202, 14.646], [5.517, 1.297, 23.728], [7.266, 7.842, 23.372], [3.765, 1.336, 21.776], [5.406, 5.023, 16.388], [7.268, 9.309, 21.977], [5.517, 6.547, 23.741], [0.113, 9.447, 19.079], [0.264, 2.593, 23.366], [3.798, 6.429, 18.496], [5.517, 10.425, 22.258], [0.268, 6.592, 21.79], [9.014, 8.993, 23.8], [2.014, 10.429, 22.264], [5.513, 3.739, 23.788], [7.116, 6.31, 19.688], [10.338, 9.211, 17.012], [9.055, 9.889, 14.201], [8.965, 5.454, 20.135], [2.014, 1.301, 23.732], [9.014, 10.429, 22.265], [7.08, 9.776, 19.505], [2.019, 5.182, 22.266], [7.248, 3.508, 17.454], [9.012, 1.298, 23.739], [2.801, 4.343, 17.364], [7.932, 5.018, 15.34], [10.2, 0.853, 18.274], [8.444, 1.79, 11.677], [8.442, 1.622, 16.116], [2.148, 1.476, 17.868], [5.729, 2.609, 15.023], [6.272, 10.495, 15.662], [4.435, 4.125, 14.911], [9.803, 0.233, 15.887], [6.975, 0.892, 13.749], [0.464, 1.382, 12.247], [6.831, 8.851, 17.726], [9.571, 5.284, 14.303], [0.874, 7.464, 12.672], [8.796, 7.616, 16.824], [4.792, 2.675, 18.562], [3.861, 9.263, 18.553], [2.481, 6.356, 16.975], [0.838, 1.346, 15.249], [1.146, 2.6, 13.649], [9.627, 8.377, 12.951], [0.312, 3.921, 14.986], [5.321, 7.893, 15.12]]}, "structure_after_r2SCAN": {"cell_angstrom": [10.5, 10.5, 29.0], "elements": "O Si O Si O O Si Si O Si O Si O O O O Si O O O O Si Si O O O Si O O O O O Si O O O O Si O O O O Si O O Si Si Si O O O Si O O Si O O O O O O Si Si O O O O O Si Si Si Si O O O O O Hf O Hf O Hf O O O O Hf O O O Hf O O O Hf Hf O O O O O Hf O O O Hf O O O O O Hf Hf Hf Hf Hf Hf O O Hf O O O O Hf Hf O Hf O O Hf O Hf O O O O Hf Hf Hf O O O O O O O O O O Sn Sn Ca O O Sn O Ca O O Sn O Sn Sn O O", "tags": "1100011110000011101010000110011010101000100101000000110010011111111111001212111211112212122112111112212212221221121221222122121222221111221212111111111111111111111111", "positions_angstrom": [[3.097, 5.651, 14.945], [7.741, 3.05, 10.884], [5.775, 4.204, 5.461], [0.482, 7.724, 6.105], [7.397, 4.171, 7.471], [2.425, 3.648, 9.835], [5.5, 10.079, 10.649], [2.256, 7.338, 11.984], [6.79, 3.62, 12.063], [7.151, 4.893, 6.024], [1.87, 5.605, 8.34], [2.647, 4.184, 8.35], [4.549, 8.046, 6.362], [10.038, 4.964, 7.336], [6.932, 2.561, 9.564], [5.928, 5.944, 10.962], [5.985, 7.001, 9.796], [0.224, 9.252, 5.56], [7.442, 7.71, 9.694], [6.677, 8.81, 7.475], [5.794, 10.318, 12.137], [1.114, 0.074, 6.013], [10.056, 5.0, 5.705], [2.691, 8.866, 8.266], [0.391, 0.531, 7.381], [2.672, 5.936, 11.263], [2.841, 4.314, 11.237], [0.072, 7.45, 7.68], [1.223, 1.496, 5.232], [10.342, 6.002, 9.91], [9.358, 9.71, 11.475], [8.544, 4.627, 5.2], [3.368, 9.029, 9.723], [0.797, 4.043, 5.224], [2.085, 3.697, 12.464], [3.434, 2.932, 5.516], [6.743, 10.231, 9.634], [5.918, 7.465, 6.994], [4.088, 4.281, 7.615], [10.306, 6.548, 5.222], [3.327, 7.654, 13.155], [8.363, 1.619, 7.566], [0.286, 5.98, 8.361], [8.64, 6.775, 11.842], [2.669, 10.062, 6.066], [5.582, 4.689, 11.956], [9.507, 0.617, 8.188], [7.537, 9.067, 8.821], [5.611, 6.534, 8.286], [2.092, 7.518, 6.053], [8.942, 9.605, 8.293], [4.738, 3.371, 6.418], [8.544, 4.348, 10.355], [9.914, 1.102, 9.683], [7.131, 2.637, 7.956], [1.788, 3.089, 7.478], [9.962, 4.633, 12.399], [5.706, 2.26, 7.189], [6.842, 6.506, 6.056], [5.114, 5.135, 13.404], [4.928, 8.309, 10.109], [9.721, 0.769, 11.269], [6.893, 4.649, 16.498], [2.785, 2.678, 14.818], [4.401, 3.89, 11.235], [2.383, 8.493, 10.832], [2.946, 7.878, 15.939], [4.039, 10.486, 10.002], [3.75, 7.181, 14.64], [9.382, 5.518, 11.142], [1.808, 2.898, 5.84], [3.081, 8.616, 6.7], [9.211, 2.325, 19.894], [1.894, 8.664, 23.598], [0.004, 3.095, 17.815], [5.394, 8.662, 23.594], [5.781, 7.632, 19.786], [0.144, 5.983, 19.394], [8.893, 9.823, 19.974], [3.645, 2.265, 23.16], [1.842, 4.955, 19.926], [8.63, 2.135, 18.098], [0.478, 5.994, 17.331], [2.46, 2.47, 19.781], [3.647, 3.734, 21.769], [7.146, 3.733, 21.778], [1.469, 2.611, 16.582], [1.903, 6.222, 23.542], [1.623, -0.155, 19.88], [0.144, 3.737, 21.781], [7.144, 2.26, 23.164], [4.34, 0.359, 17.079], [5.271, -0.194, 19.98], [8.894, 6.22, 23.549], [3.646, 7.599, 19.714], [0.606, 1.723, 19.57], [1.456, 7.667, 19.45], [7.347, 5.814, 17.525], [7.13, 0.731, 18.252], [1.898, 3.413, 23.59], [7.148, 1.008, 21.578], [3.578, 0.691, 18.992], [3.652, 6.263, 21.584], [0.137, 1.011, 21.583], [9.252, 7.508, 18.934], [5.397, 4.852, 22.066], [0.142, 8.983, 21.784], [7.147, 6.261, 21.587], [5.452, 4.821, 19.893], [3.643, 8.983, 21.777], [8.892, 3.412, 23.598], [5.027, 8.976, 16.576], [5.935, 1.479, 16.708], [3.646, 7.514, 23.171], [3.638, 3.994, 19.123], [0.144, 7.516, 23.178], [8.894, 4.853, 22.074], [9.452, 6.994, 14.541], [5.396, 0.969, 23.53], [7.144, 7.513, 23.174], [3.643, 1.008, 21.578], [5.313, 4.826, 16.272], [7.146, 8.98, 21.78], [5.396, 6.219, 23.544], [0.022, 9.122, 18.916], [0.143, 2.265, 23.168], [3.686, 6.145, 18.364], [5.395, 10.096, 22.061], [0.146, 6.264, 21.592], [8.892, 8.664, 23.602], [1.893, 10.1, 22.067], [5.392, 3.411, 23.591], [7.0, 6.018, 19.508], [10.318, 8.909, 16.857], [8.99, 9.683, 14.192], [8.839, 5.138, 19.936], [1.892, 0.973, 23.535], [8.893, 10.1, 22.068], [6.972, 9.521, 19.338], [1.897, 4.853, 22.068], [7.11, 3.266, 17.316], [8.89, 0.97, 23.541], [2.726, 4.084, 17.208], [7.819, 4.721, 15.164], [10.046, 0.568, 18.057], [8.458, 1.795, 11.66], [8.379, 1.393, 15.942], [1.991, 1.186, 17.723], [5.64, 2.417, 14.912], [6.129, 10.289, 15.552], [4.346, 3.927, 14.808], [9.788, 0.031, 15.872], [7.022, 0.755, 13.776], [0.483, 1.234, 12.163], [6.731, 8.603, 17.567], [9.516, 5.077, 14.265], [0.785, 7.418, 12.558], [8.65, 7.432, 16.658], [4.659, 2.394, 18.422], [3.734, 8.967, 18.382], [2.361, 6.11, 16.855], [0.784, 1.129, 15.131], [1.164, 2.411, 13.574], [9.529, 8.257, 12.895], [0.268, 3.704, 14.873], [5.234, 7.629, 15.02]]}, "run_times": ["melt and quench of 2 cells with the learned potential PET-MAD, 64 runs (166 atoms): 2,030 to 5,473 s each on 4 vCPUs (AMD EPYC, Intel Xeon).", "r²SCAN relaxation, 126 runs (166 atoms): 122 to 878 s each on 16 vCPUs (AMD EPYC, Intel Xeon).", "HSE06 single point, 4 runs (166 atoms): 543 to 712 s each on 16 vCPUs (AMD EPYC, Intel Xeon)."]}